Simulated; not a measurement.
{"formula": "Ba3NF3", "space_group": "P2_1/m", "property": "point defect", "of": {"defect": "Ba vacancy", "site": ["Ba", "2e", 0.2247, 0.25, 0.9244]}, "method": {"name": "r²SCAN supercell at one k-point, searched from several starting structures in PBEsol, corrected for its size, and set against HSE06's band edges", "program": "VASP 6.6.1, with our DFT code for the band edges and the permittivity, and pydefect 0.10.1 for the correction", "known_error": "This sort of defect wasn't checked systematically, but donors' levels deeper than 0.1 eV were 0.4 eV from measured ones on average, and anion vacancies' 0.6 eV, and localised holes were up to 0.8 eV too deep; formation energies were 0.5 eV off for Schottky and Frenkel pairs, nearly all in halides, and a like calculation of neutral oxygen vacancies was 0.8 eV off."}, "notes": ["At a charge of 0 or above, the vacancy's holes can bond the anions around it in many ways. So further starting structures brought those anions together, or moved one towards the empty site. The most promising new structures, if any, were also relaxed in r²SCAN, and count where it finds them clearly lower. A still lower one isn't ruled out.", "The remaining notes are on the crystal's structure and ground state.", "The gap in r²SCAN is typically 20 to 30% too narrow, by our tests."], "caution": "Some of these results are doubtful; see the notes after them.", "values": {"host_band_gap_eV": 2.27, "stable_charges": [0, -1, -2], "further_charges_may_be_stable": true, "transition_levels": [{"charges": "0/-1", "above_valence_band_eV": null, "below_conduction_band_eV": null}, {"charges": "-1/-2", "above_valence_band_eV": 0.75, "below_conduction_band_eV": 1.52, "kind": "hole localised at the defect"}], "formation_energy_with_fermi_level_at_valence_band_top_eV": {"0": null, "-1": 4.03, "-2": 4.79}, "formation_energy_with_fermi_level_in_mid_gap_eV": 2.51, "growth_for_these_energies": {"chemical_potentials_from_elements_at_0_K_eV": {"Ba": -0.51}, "in_equilibrium_with": ["the phases into which the crystal would decompose, in its place", "solid BaF₂ from the Materials Project", "solid Ba₂NF from the Materials Project", "solid Ba₁₂N₇ from our own calculations"]}, "unpaired_electrons": {"-1": 1, "-2": 0}, "capture_of_a_carrier": {"charge_before": -1, "captures": "electron", "zero_phonon_line_eV": 1.52, "relaxation_energy_eV": 0.62, "mean_phonon_energy_meV": 31, "huang_rhys_factor": 20.2, "classical_barrier_to_nonradiative_capture_eV": 0.32, "emission_peak_if_radiative_eV": 0.9, "emission_width_at_300_K_eV": 0.45}}, "structure": {"cell": {"a": 7.602, "b": 4.052, "c": 10.602, "beta": 102.14}, "sites": [["Ba", "2e", 0.0831, 0.25, 0.3677], ["Ba", "2e", 0.2247, 0.25, 0.9244], ["Ba", "2e", 0.5933, 0.25, 0.3453], ["N", "2e", 0.1675, 0.25, 0.657], ["F", "2e", 0.0103, 0.25, 0.108], ["F", "2e", 0.5544, 0.25, 0.0977], ["F", "2e", 0.6478, 0.25, 0.6053]], "relaxed_in": "r²SCAN", "starting_structure": "a calculated one from the Alexandria database"}, "ground_state": {"method": "r²SCAN", "program": "our DFT code", "energy_above_hull_meV_per_atom": 41, "magnetic_order": "none"}, "notes_on_the_results": {"notes": ["Charges from +2 to −2 were calculated, in a supercell of 56 atoms whose images lie 11.1 Å apart. There, at one mean-value k-point, away from Γ, VASP relaxed 19 defect structures with PBEsol, and then, with r²SCAN, the best at each charge that the defect held. A relaxation stops, often at its first step in the second functional, once it is predicted to gain under 4 meV more in the first or 8 meV in the second, and that gain is counted. One that runs out of steps may have up to 50 meV left. The size correction (after Kumagai and Oba) uses a static permittivity of 14 to 37 by axis. Of three sites it is on the one that is lowest at a charge of −2, by 0.07 and 0.12 eV in PBEsol. Its other charges were started only there, and on another site its levels may differ.", "Aligned by the mean electrostatic potential, HSE06's valence-band top lies 0.49 eV below r²SCAN's, and its conduction-band bottom 0.25 eV above r²SCAN's, whose gap is 1.53 eV with the supercell's settings. Unless it is said below, a deep level stays put while those edges move, so its depth changes by that edge's shift.", "The level (0/−1) isn't given: a further hole may well be held like the one before it, but this method can't show how deeply. At the level (−1/−2) the hole is localised on a single N (one with 6 Ba neighbours). Its energy is taken from the orbital that it empties, in the distorted cell with that orbital filled, since r²SCAN would spread it out, and moves with the valence-band top from r²SCAN to HSE06. It isn't known whether the defect can turn positive.", "At a charge of −2, its 6 nearest F (at first 2.67 to 2.79 Å away) move by 0.2 to 0.7 Å outwards, and its nearest N (at first 2.78 Å away) moves about 0.5 Å outwards. At a charge of −1 the defect has the localised hole. 61% of its orbital is on one N, with 18% in all on two Ba nearby. The N's 6 bonds to Ba, of 2.68 to 2.95 Å, change by between −0.03 and +0.13 Å.", "By these energies the crystal can't form from F₂ and N₂ at 1000 K and 1 bar (−1.09 eV for F and −1.03 eV for N), so, of the growths that its competing phases allow, the one that needs the least of those gases is taken, whether or not it is the best. These energies put the crystal 41 meV per atom above its competing phases of other formulas, so it is taken as level with them, which narrows the chemical potentials' range or fixes them.", "At a charge of −1 the defect can capture an electron from the conduction-band bottom, which frees 1.52 eV. The atoms then move, by 3.3 amu^½ Å in mass-weighted distance, and give 0.62 eV to phonons, so the emission peaks at 0.90 eV. Of that relaxation, 0.39 eV is the correction for the cell's size, mostly for the ions' polarisation beyond it. The motion and its forces are only those within the cell. By the forces that set off that motion, the phonons' mean energy is 31 meV, and so the Huang–Rhys factor is 20. That makes the band 0.33 eV wide at half its height in the cold, and 0.45 eV at 300 K. The two states' parabolas cross 0.32 eV up, which is the classical barrier to capture without light. Any error in HSE06's gap passes into these energies. Stiff modes rule the phonons' mean energy, so the Huang–Rhys factor is a lower bound. In our tests in GaN, this method's emission peaks were 0.15 to 0.9 eV too low.", "By this method a hole also traps itself in the perfect crystal, by 0.48 eV, so no more than the rest of its depth binds it to the defect.", "These numbers aren't settled, and are only for information. With the Fermi level at the valence-band top, the formation energy came out at 3.94 eV or less at a charge of 0. A bound isn't a run's energy, but that of the next charge with a weakly bound carrier added."]}, "run_times": {"this_property": ["Our DFT code, r²SCAN single point (14 atoms, 30 k-points): 10 s on 4 vCPUs (Intel Xeon).", "Our DFT code, HSE06 single point with band energies (14 atoms, 30 k-points, bands at 5 k-points): 84 s on 16 vCPUs (AMD EPYC).", "Our DFT code, r²SCAN single point with band energies (14 atoms, 70 k-points, bands at 4 k-points): 17 s on 4 vCPUs (Intel Xeon).", "Our DFT code, r²SCAN DFPT Γ-point phonons, permittivity and Born charges with their ground state (14 atoms, 48 k-points, further k-points of its own for the field's response): 52 s on 16 vCPUs (AMD EPYC).", "pydefect, finite-size charge corrections, 20 runs: 2 to 8 s each on 4 vCPUs (AMD EPYC), summing to 71 s.", "Its runs, timed or not, include those on the perfect crystal, and any on an element, but not those behind its hull of competing phases."]}}